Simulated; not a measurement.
{"material": "amorphous Ge₇₂Si₁₅Bi₁₃ oxide", "family": "optical oxide films and glasses", "design": {"base": "Ge", "second": "Bi", "second_percent": 13, "third": "Si", "third_percent": 15, "fourth": null, "fourth_percent": 0}, "nominal_atomic_percent": {"Bi": 4.43, "Ge": 24.53, "O": 65.93, "Si": 5.11}, "method": "One cell of this glass, which learned potentials quenched from the melt and DFT then relaxed. One cell's values scatter about the glass's. Springs kept the hot anions from pairing. So fast a quench leaves more disorder than a real glass has, and the composition may really crystallise or unmix. VASP then calculated the cells in r²SCAN+rVV10 at one k-point, without spin. A cell counts as relaxed if no force is over 0.15 eV/Å. A learned potential proposes how the ions follow a strain or a field, and directions in which it slides are pinned. That can leave one cell's modulus a fifth too high. The moduli are Voigt's averages, an upper bound. Neighbours are counted within 1.32 times the cation's usual distance to its three nearest anions, and their means are over the cations. The mean bond length averages each kind of bond's median. The formation energy is from the elements' crystals and molecules, whose runs had their own cutoff and k-meshes, with no correction. The electrons' responses are plain r²SCAN's. The spectrum is of independent electrons on a finer mesh, with the empty bands raised by HSE06's shift. Tauc's line is fitted where α is 30,000 to 200,000 per cm, and no gap is given where it ends well below the cells' lowest transitions. The index is at 633 nm, from ε∞ in a finite field, with that spectrum's dispersion.", "check_against_measurements": {"summary": "Against measurements on dense films and bulk glasses of oxides and oxynitrides, this method's mean error, and its root-mean-square error in a change, were: density 1% low and 5% (45 cases); Young's modulus 18% low and 21% (29 cases); index 1% high and 3% (34 cases); dielectric constant κ 3% low and 37% (76 cases); Tauc gap 13% low and 23% (31 cases, and 1 with no value). Over amorphous materials of all sorts, they were 1% high and 2% for 50 bond lengths, and 1% high and 13% for 53 coordination numbers. No formation energy or thermal conductivity was compared.", "properties": {"density": {"bar": "met", "least_change_taken_as_resolved": "12%"}, "Young's modulus": {"bar": "missed, with an error in a change of 21% (23% among films), against a bar of 11% and 64% for predicting no change", "least_change_taken_as_resolved": "26%"}, "refractive index": {"bar": "missed, with an error in a change of 4.1% among films, against a bar of 3.5% and 19% for predicting no change", "least_change_taken_as_resolved": "7%"}, "dielectric constant κ": {"bar": "missed, with an error in a change of 37% (45% among films), against a bar of 15% and 90% for predicting no change", "least_change_taken_as_resolved": "57%"}, "Tauc gap": {"bar": "missed, with an error in a change of 23%, against a bar of 9% and 39% for predicting no change", "least_change_taken_as_resolved": "26%"}, "mean bond length": {"bar": "missed, with an error in a change of 2.7% among films, against a bar of 2% and 22% for predicting no change", "least_change_taken_as_resolved": "4%"}, "mean coordination number": {"bar": "missed, with an error in a change of 13% (15% among films), against a bar of 10% and 69% for predicting no change", "least_change_taken_as_resolved": "17%"}}}, "atoms_in_the_cell": {"Bi": 6, "Ge": 24, "O": 67, "Si": 5}, "density_g_per_cm3": 4.593, "youngs_modulus_gpa": 49.302, "mean_coordination": 4.229, "mean_bond_length_angstrom": 1.821, "formation_energy_ev_per_atom": -1.855, "bulk_modulus_gpa": 30.834, "shear_modulus_gpa": 19.984, "hse06_gap_between_levels_at_gamma_ev": 4.741, "failures": ["It gave no response to a field. Its Born charges missed their sum rule by over 0.1 e an atom, as a stalled run's can, and it is left out."], "structure_from_the_learned_potential": {"cubic_cell_side_angstrom": 11.605, "positions_angstrom": {"Bi": [[9.411, 4.402, 0.935], [6.24, 4.004, 5.881], [4.455, 10.247, 8.353], [2.697, 9.48, 2.317], [7.006, 11.095, 5.119], [2.159, 6.749, 4.639]], "Ge": [[8.563, 2.974, 9.161], [0.136, 1.46, 2.85], [0.389, 5.394, 10.264], [2.044, 7.752, 11.372], [9.935, 10.101, 8.438], [3.38, 5.48, 7.411], [4.366, 2.237, 10.581], [4.654, 0.884, 2.249], [5.574, 7.372, 8.123], [6.364, 1.117, 8.692], [1.226, 3.282, 8.076], [5.988, 4.819, 11.366], [9.46, 1.129, 6.792], [6.734, 0.285, 0.169], [7.399, 9.202, 10.302], [11.297, 3.223, 5.252], [1.056, 10.435, 9.841], [3.902, 1.098, 5.372], [1.839, 0.329, 7.005], [0.416, 10.194, 4.628], [6.254, 3.4, 2.625], [8.525, 0.946, 2.546], [4.809, 7.421, 1.194], [9.041, 8.573, 4.138]], "O": [[1.345, 8.219, 1.308], [9.182, 6.829, 4.367], [7.903, 1.221, 6.074], [0.466, 3.78, 9.58], [1.421, 8.748, 10.083], [10.985, 10.823, 9.641], [1.753, 9.024, 4.246], [2.166, 6.527, 6.702], [0.565, 3.938, 6.584], [4.209, 0.216, 3.89], [4.46, 5.119, 6.082], [10.062, 1.791, 2.567], [3.123, 0.46, 1.499], [8.47, 8.47, 11.443], [8.745, 4.554, 8.38], [8.682, 8.658, 2.433], [10.853, 5.502, 11.538], [2.248, 1.565, 5.686], [6.82, 3.872, 1.006], [4.621, 1.295, 9.122], [9.704, 1.935, 8.334], [8.332, 0.559, 0.859], [0.183, 6.273, 4.474], [4.869, 5.754, 0.705], [0.585, 11.415, 3.337], [8.56, 11.274, 3.694], [6.396, 8.061, 1.302], [4.982, 3.833, 10.34], [7.424, 2.198, 3.136], [10.687, 1.644, 5.654], [6.027, 11.47, 1.917], [2.833, 3.993, 8.16], [6.282, 10.354, 11.017], [0.626, 2.86, 3.8], [0.011, 6.428, 8.927], [10.728, 8.659, 7.9], [9.001, 7.027, 8.972], [5.017, 8.627, 7.058], [2.697, 2.144, 11.05], [4.682, 2.613, 2.57], [10.265, 6.388, 6.696], [7.317, 0.993, 10.151], [1.897, 6.076, 10.906], [6.179, 4.608, 3.832], [8.326, 9.943, 9.047], [6.144, 8.208, 9.566], [10.638, 9.204, 4.5], [0.836, 1.715, 1.265], [1.178, 1.541, 8.137], [2.067, 10.783, 8.456], [8.835, 3.281, 10.823], [6.223, 11.308, 7.688], [5.293, 1.43, 0.236], [8.333, 6.207, 1.269], [1.58, 11.297, 11.264], [3.625, 11.386, 6.639], [3.95, 7.767, 2.681], [0.729, 10.826, 6.198], [6.986, 2.702, 8.287], [3.757, 8.248, 0.005], [10.032, 4.399, 4.927], [7.885, 9.172, 5.282], [9.737, 11.031, 6.997], [5.205, 2.134, 5.76], [4.231, 6.383, 8.662], [6.839, 6.227, 7.688], [7.113, 5.61, 10.289]], "Si": [[7.913, 5.833, 8.877], [8.013, 7.773, 1.253], [10.409, 7.097, 8.125], [2.037, 1.032, 0.437], [10.335, 6.006, 5.136]]}}, "structure_relaxed_by_dft": {"cubic_cell_side_angstrom": 11.503, "positions_angstrom": {"Bi": [[9.311, 4.406, 1.007], [6.246, 3.98, 5.875], [4.441, 10.096, 8.296], [2.64, 9.46, 2.337], [6.913, 10.982, 5.089], [2.189, 6.675, 4.564]], "Ge": [[8.451, 2.824, 9.192], [0.152, 1.451, 2.853], [0.35, 5.324, 10.213], [1.961, 7.645, 11.37], [9.854, 9.982, 8.245], [3.319, 5.431, 7.381], [4.307, 2.269, 10.411], [4.634, 0.895, 2.208], [5.567, 7.254, 8.028], [6.277, 1.174, 8.453], [1.169, 3.227, 8.091], [5.94, 4.826, 11.284], [9.358, 1.115, 6.704], [6.713, 0.362, 0.094], [7.354, 9.132, 10.151], [11.218, 3.194, 5.224], [0.99, 10.3, 9.779], [3.854, 1.091, 5.34], [1.831, 0.293, 7.003], [0.399, 10.084, 4.654], [6.191, 3.403, 2.617], [8.448, 0.924, 2.518], [4.784, 7.45, 1.207], [8.94, 8.492, 4.092]], "O": [[1.312, 8.056, 1.446], [9.086, 6.734, 4.248], [7.786, 1.283, 6.015], [0.4, 3.677, 9.607], [1.246, 8.607, 10.098], [10.846, 10.757, 9.466], [1.764, 8.939, 4.289], [2.148, 6.521, 6.65], [0.526, 3.904, 6.597], [4.189, 0.216, 3.845], [4.418, 5.059, 6.061], [9.977, 1.799, 2.573], [3.128, 0.437, 1.425], [8.461, 8.458, 11.297], [8.763, 4.427, 8.415], [8.656, 8.632, 2.376], [10.67, 5.574, 11.435], [2.194, 1.54, 5.669], [6.777, 3.833, 0.99], [4.554, 1.306, 8.958], [9.599, 1.829, 8.288], [8.31, 0.583, 0.801], [0.206, 6.132, 4.38], [4.854, 5.763, 0.77], [0.603, 11.289, 3.335], [8.514, 11.151, 3.678], [6.351, 8.158, 1.193], [4.894, 3.886, 10.24], [7.321, 2.151, 3.12], [10.623, 1.597, 5.591], [6.009, 11.39, 1.832], [2.769, 3.965, 8.18], [6.256, 10.374, 10.757], [0.676, 2.856, 3.782], [0.089, 6.27, 8.776], [10.736, 8.56, 7.796], [8.992, 6.943, 8.885], [5.025, 8.509, 6.947], [2.643, 2.113, 10.887], [4.607, 2.627, 2.531], [10.155, 6.323, 6.584], [7.311, 1.124, 9.923], [1.868, 5.966, 10.889], [6.148, 4.624, 3.81], [8.236, 9.783, 8.82], [6.066, 8.13, 9.486], [10.549, 9.055, 4.515], [0.851, 1.736, 1.276], [1.168, 1.486, 8.145], [2.081, 10.628, 8.446], [8.823, 3.204, 10.833], [6.183, 11.191, 7.557], [5.275, 1.483, 0.159], [8.144, 6.188, 1.233], [1.475, 11.169, 11.213], [3.589, 11.236, 6.575], [3.992, 7.809, 2.73], [0.671, 10.712, 6.234], [6.882, 2.79, 8.157], [3.661, 8.236, 0.046], [9.91, 4.316, 4.865], [7.756, 9.03, 5.239], [9.562, 10.885, 6.795], [5.162, 2.102, 5.789], [4.208, 6.32, 8.625], [6.844, 6.104, 7.609], [7.079, 5.583, 10.206]], "Si": [[7.924, 5.727, 8.813], [7.954, 7.773, 1.201], [10.386, 6.997, 8.014], [2.003, 1.023, 0.408], [10.241, 5.925, 5.03]]}}, "run_times": ["melt and quench on the learned potential PET-MAD-S 1.6 (with VASP's single points, to correct its pressure), 6 runs (97 to 102 atoms): 7,227 to 9,920 s each on 4 vCPUs (AMD EPYC).", "r²SCAN+rVV10 relaxation in VASP, 6 runs (97 to 102 atoms): 932 to 3,173 s each on 16 vCPUs (AMD EPYC, Intel Xeon).", "r²SCAN response to a field in VASP, 4 runs (97 to 102 atoms): 3,054 to 3,350 s each on 16 vCPUs (AMD EPYC).", "r²SCAN response to a field in VASP (again, by damped steps, as the Born charges had missed their sum rule), 2 runs (97 atoms): 3,081 to 3,467 s each on 16 vCPUs (AMD EPYC, Intel Xeon).", "r²SCAN+rVV10 force constants in VASP, 3 runs (97 atoms): 1,759 to 2,244 s each on 16 vCPUs (AMD EPYC, Intel Xeon).", "r²SCAN+rVV10 elastic constants in VASP, 6 runs (97 to 102 atoms): 1,637 to 3,330 s each on 16 vCPUs (AMD EPYC).", "HSE06 levels in VASP, 4 runs (97 to 102 atoms): 251 to 344 s each on 16 vCPUs (AMD EPYC, Intel Xeon).", "r²SCAN optical spectrum in VASP, 4 runs (97 to 102 atoms): 641 to 776 s each on 16 vCPUs (AMD EPYC, Intel Xeon).", "r²SCAN response to a field in VASP (again, by damped steps, as the Born charges had missed their sum rule), with no result: 6,748 s on 16 vCPUs (AMD EPYC)."]}